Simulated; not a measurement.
{"formula": "Zn2PN3", "space_group": "Cmc2_1", "property": "the gap in a hybrid that is tuned to an exact condition in this crystal", "method": {"name": "an optimally tuned hybrid, starting from the crystal as relaxed in r²SCAN", "program": "Our DFT code; Quantum ESPRESSO 7.5 and the patched development version 8.0dev_s227 for the tuning; Wannier90 4.0.3", "run_in": "an optimally tuned hybrid with spin–orbit coupling", "in_general": "It is a PBE-based variant of Wing et al.'s hybrid (arXiv:2012.03278). Exact exchange has a share 1/ε∞ at long range. At short range it is tuned until removing an electron from a valence Wannier function costs its level's depth. Elements beyond Ni bring spin–orbit coupling. On 16 simple solids' measured cells, ours missed measured gaps by 0.13 eV on average, 0.4 at worst, allowing for omitted zero-point motion. Quantum ESPRESSO gives the energies, Wannier90 the function, pydefect the images' term and our DFT code the bands. Our own scripts find the share and the function's level and spread, and take spin–orbit coupling and off-mesh edges from a simpler hybrid.", "caveats": ["With r²SCAN's permittivity in place of a hybrid's, this version's gaps lay 0.1 eV under the published method's on average in 16 solids, and 0.3 eV under at most."]}, "notes": ["The crystal as relaxed in r²SCAN was calculated, with no atom moved, in a hybrid based on PBE whose share of exact exchange changes smoothly with the distance between electrons, from one value to another, and is half-way at 1.3 Å. That distance, set by a range parameter of 0.2 per bohr, is held fixed. Quantum ESPRESSO and Wannier90 tuned the share, and our DFT code gave the bands."], "structure": {"cell": {"a": 9.329, "b": 5.448, "c": 4.931}, "sites": [["Zn", "8b", 0.165, 0.1593, 0], ["P", "4a", 0, 0.3401, 0.4871], ["N", "4a", 0, 0.3811, 0.8335], ["N", "8b", 0.1445, 0.1958, 0.4043]], "relaxed_in": "r²SCAN", "starting_structure": "a calculated one from the Materials Project"}, "values": {"band_gap_by_the_optimally_tuned_hybrid_in_eV": 4.66, "excess_of_the_least_direct_gap_over_the_band_gap_by_the_optimally_tuned_hybrid_in_eV": 0.8, "tuned_share_of_exact_exchange_at_short_range_in_%": 25, "spread_of_the_Wannier_function_that_it's_tuned_on_in_Å²": 1.35}, "notes_on_the_results": {"notes": ["At long range the share is 19.9%, the inverse of the electronic permittivity, which by perturbation theory in r²SCAN is 5.02, the mean of the principal values 5.00, 5.00 and 5.06.", "The share at short range was tuned on a Wannier function of the topmost isolated valence bands (19 per formula unit). Of the functions nearest to N, which make up 89% of the levels near the valence top, it had the highest mean level in a first trial. Its centre is at N, and its spread is 1.35 Å².", "In exact theory, taking an electron out of the highest filled level costs just that level's depth. A solid's bands are too spread out to show whether a hybrid obeys this, so it is asked of the function. In a cell of 72 atoms, with 0.45 eV added for the hole's periodic images, taking the electron out cost 0.03 eV more than the depth at a share of 24%, and 0.10 eV less than the depth at a share of 28%. A straight line through those gives the tuned share, 25.0%. An error of a tenth in the images' term would move that by 1.4 points.", "Band gap in the tuned hybrid, with spin–orbit coupling: 4.66 eV, indirect, from a point near k = (0, 0.67, 0) to Γ. The least direct gap is 5.47 eV, at Γ. Without the coupling the band gap is 4.67 eV. Here k is in the reciprocal axes of the conventional cell."]}, "run_times": {"this_calculation": ["Our DFT code, r²SCAN DFPT permittivity and Born charges with their ground state (12 atoms, 72 k-points, further k-points of its own for the field's response): 8 s on 16 vCPUs (AMD EPYC).", "pydefect, image-charge correction: 2 s on 4 vCPUs (AMD EPYC).", "Our DFT code, PBE-based global hybrid single point (12 atoms, 48 k-points): 35 s on 16 vCPUs (AMD EPYC).", "Our DFT code, range-separated hybrid single point (12 atoms, 48 k-points): 31 s on 16 vCPUs (AMD EPYC).", "Our DFT code, r²SCAN+SOC single point with band energies (12 atoms, 48 k-points, with a search for the band edges over many further k-points): 11 s on 16 vCPUs (AMD EPYC).", "Our DFT code, PBE-based global hybrid+SOC single point (12 atoms, 48 k-points): 1.9 min on 16 vCPUs (AMD EPYC)."]}}